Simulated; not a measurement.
{"formula": "Hf27P16", "space_group": "Immm", "property": "Bader charges", "method": {"name": "r²SCAN, with Bader's analysis of the density", "program": "our DFT code", "known_error": "In our tests on over 100 crystals, our DFT code's and VASP's mean charges of an element differed by 0.01 e in the median, and by about 0.3 e at most, in perchlorates, where our DFT code's match a calculation with all the electrons."}, "notes": ["Sites are numbered by element in the order of the structure's list, and are given only where an element's atoms differ by 0.05 e or more.", "A Bader charge is not an oxidation state: in a salt it's usually smaller, and in an alloy it also counts how the atoms share the space.", "Our own script averages the atoms' charges, and gives any maximum of the density on a bond between two like atoms of a non-metal or metalloid to those atoms.", "Electrons between the atoms, as in an electride, count as an atom's unless the density has a maximum there.", "The values leave out spin–orbit coupling."], "caution": "The crystal's structure or ground state is in some doubt; see the notes after the results.", "values": {"mean_charges_e": {"Hf": 1.12, "P": -1.9}, "charges_of_unlike_sites_e": {"Hf1": 0.88, "Hf2": 1.39, "Hf3": 1.27, "Hf4": 1.35, "Hf5": 0.9, "Hf6": 0.84, "Hf7": 1.28, "Hf8": 1.19, "Hf9": 1.16, "P1": -1.87, "P2": -1.92, "P3": -2.0, "P4": -1.82, "P5": -1.81, "P6": -1.98}, "mean_basin_volumes_Å3": {"Hf": 15.7, "P": 20.8}}, "structure": {"cell": {"a": 3.53, "b": 18.579, "c": 23.04}, "sites": [["Hf", "2a", 0, 0, 0], ["Hf", "4g", 0, 0.4165, 0], ["Hf", "4j", 0.5, 0, 0.2154], ["Hf", "4j", 0.5, 0, 0.3526], ["Hf", "8l", 0, 0.1315, 0.3912], ["Hf", "8l", 0, 0.1333, 0.1827], ["Hf", "8l", 0, 0.2457, 0.071], ["Hf", "8l", 0, 0.3136, 0.2155], ["Hf", "8l", 0, 0.4065, 0.4196], ["P", "4g", 0, 0.1386, 0], ["P", "4h", 0, 0.191, 0.5], ["P", "4i", 0, 0, 0.1246], ["P", "4i", 0, 0, 0.4392], ["P", "8l", 0, 0.0762, 0.2854], ["P", "8l", 0, 0.2689, 0.3436]], "relaxed_in": "r²SCAN", "starting_structure": "a calculated one from the Materials Project"}, "ground_state": {"method": "r²SCAN", "program": "our DFT code", "energy_above_hull_meV_per_atom": 19, "magnetic_order": "ferromagnetic", "kind_of_order_is_decided_in_this_method": false}, "notes_on_the_results": {"notes": ["The remaining notes are on the crystal's structure and ground state.", "The magnetic order is undecided, since a rougher run with opposed spins, which are slight within the atomic spheres, ended near or below parallel spins and wasn't followed up. DFT often gives a metal weak moments that the real one lacks, so this one's may not be real."]}, "run_times": {"this_property": ["Our DFT code, r²SCAN single point with Bader charges (43 atoms, 135 k-points, spin-polarised): 7.8 min on 16 vCPUs (AMD EPYC)."]}}